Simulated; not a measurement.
{"formula": "C15H22O2", "space_group": "C2", "property": "Bader charges", "method": {"name": "r²SCAN+rVV10, with Bader's analysis of the density", "program": "our DFT code", "known_error": "In our tests on over 100 crystals, our DFT code's and VASP's mean charges of an element differed by 0.01 e in the median, and by about 0.3 e at most, in perchlorates, where our DFT code's match a calculation with all the electrons."}, "notes": ["Sites are numbered by element in the order of the structure's list, and are given only where an element's atoms differ by 0.05 e or more.", "A Bader charge is not an oxidation state: in a salt it's usually smaller, and in an alloy it also counts how the atoms share the space.", "Our own script averages the atoms' charges, and gives any maximum of the density on a bond between two like atoms of a non-metal or metalloid to those atoms.", "The remaining notes are on the crystal's structure and ground state.", "In a crystal of molecules, the gap in r²SCAN+rVV10 was typically 35 to 45% narrower than by G₀W₀ in our tests."], "values": {"mean_charges_e": {"C": 0.11, "H": 0.03, "O": -1.21}, "charges_of_unlike_sites_e": {"C1": -0.05, "C2": -0.02, "C3": -0.03, "C4": -0.04, "C5": 0.99, "C6": -0.03, "C7": -0.07, "C8": -0.05, "C9": -0.04, "C10": 0.97, "C11": 0.0, "C12": 0.07, "C13": 0.02, "C14": -0.02, "C15": 0.0, "H1": 0.03, "H2": 0.06, "H3": 0.03, "H4": 0.06, "H5": 0.06, "H6": 0.01, "H7": 0.04, "H8": 0.08, "H9": 0.05, "H10": 0.02, "H11": 0.05, "H12": 0.03, "H13": 0.02, "H14": 0.08, "H15": 0.02, "H16": -0.01, "H17": 0.03, "H18": 0.02, "H19": 0.01, "H20": 0.03, "H21": -0.02, "H22": 0.04}, "mean_basin_volumes_Å3": {"C": 9.0, "H": 6.4, "O": 18.0}}, "structure": {"cell": {"a": 18.159, "b": 9.174, "c": 7.635, "beta": 98.97}, "sites": [["C", "4c", 0.018, 0, 0.2308], ["C", "4c", 0.034, 0.7507, 0.7257], ["C", "4c", 0.0373, 0.9133, 0.7297], ["C", "4c", 0.0718, 0.4409, 0.1721], ["C", "4c", 0.0896, 0.9514, 0.1862], ["C", "4c", 0.1085, 0.9785, 0.6934], ["C", "4c", 0.1104, 0.3965, 0.4957], ["C", "4c", 0.1241, 0.4547, 0.3415], ["C", "4c", 0.1436, 0.0724, 0.1605], ["C", "4c", 0.1626, 0.4037, 0.661], ["C", "4c", 0.1945, 0.5366, 0.3335], ["C", "4c", 0.2243, 0.0265, 0.1599], ["C", "4c", 0.2302, 0.5942, 0.5133], ["C", "4c", 0.2334, 0.6512, 0.911], ["C", "4c", 0.238, 0.4757, 0.6558], ["H", "4c", 0.0095, 0.1173, 0.2322], ["H", "4c", 0.0211, 0.7105, 0.3296], ["H", "4c", 0.0209, 0.3821, 0.187], ["H", "4c", 0.0461, 0.7097, 0.8619], ["H", "4c", 0.0572, 0.5499, 0.12], ["H", "4c", 0.0757, 0.7059, 0.6523], ["H", "4c", 0.059, 0.3375, 0.5019], ["H", "4c", 0.0994, 0.3873, 0.0717], ["H", "4c", 0.1085, 0.0973, 0.6963], ["H", "4c", 0.1211, 0.9403, 0.5653], ["H", "4c", 0.1216, 0.1232, 0.0325], ["H", "4c", 0.1539, 0.9389, 0.7939], ["H", "4c", 0.1395, 0.1585, 0.258], ["H", "4c", 0.1827, 0.6257, 0.2385], ["H", "4c", 0.1754, 0.6223, 0.9158], ["H", "4c", 0.1952, 0.6826, 0.5512], ["H", "4c", 0.2244, 0.9327, 0.0717], ["H", "4c", 0.2328, 0.4629, 0.2782], ["H", "4c", 0.2155, 0.1421, 0.4968], ["H", "4c", 0.2276, 0.8875, 0.3868], ["H", "4c", 0.2339, 0.7485, 0.8285], ["H", "4c", 0.2401, 0.1821, 0.9562], ["O", "4c", 0.1056, 0.8229, 0.166], ["O", "4c", 0.147, 0.3481, 0.7972]], "relaxed_in": "r²SCAN+rVV10", "starting_structure": "a measured one from the Crystallography Open Database"}, "ground_state": {"method": "r²SCAN+rVV10", "program": "our DFT code", "energy_above_hull_meV_per_atom": 124, "magnetic_order": "none"}, "notes_on_the_results": {"notes": ["The remaining notes are on the crystal's structure and ground state.", "Its volume ends 10% smaller than in the measured structure from which it began. The calculation leaves out thermal and zero-point expansion."]}, "run_times": {"this_property": ["Our DFT code, r²SCAN+rVV10 single point with Bader charges (78 atoms, 64 k-points): 54 s on 16 vCPUs (Intel Xeon)."]}}